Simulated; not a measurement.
{"formula": "La2S3", "space_group": "Pnma", "property": "relaxed structure and ground state", "method": {"name": "MS2", "program": "VASP 6.6.1", "in_general": "The crystal is relaxed with density functional theory in VASP, a plane-wave PAW code, using MS2, a meta-GGA functional, with spin. DFT starts from a learned potential's guess (PET-MAD or PET-OMat) where that lies near the starting structure, and from the starting structure too where the guess goes far. A few collinear magnetic orders are tried wherever a moment survives, and the relaxation keeps the starting symmetry unless such an order lowers it. All this is at 0 K, for perfectly ordered crystals, without zero-point energy, spin–orbit coupling, a Hubbard U or long-range dispersion forces. VASP gives the energies, forces and stresses, and our own optimiser moves the atoms and the cell, with the stress corrected for the finite cutoff. In our tests, runs on one structure settled in states up to 0.17 eV per atom apart, and volumes were up to 8% too small."}, "values": {"volume_Å3_per_atom": 24.86, "density_g_per_cm3": 5.0, "formation_energy_eV_per_atom": -2.365, "band_gap_eV": 1.25, "least_direct_gap_eV": 1.25, "magnetic_order": "none"}, "structure": {"cell": {"a": 7.578, "b": 4.144, "c": 15.829}, "sites": [["La", "4c", 0.1458, 0.25, 0.2047], ["La", "4c", 0.264, 0.25, 0.9557], ["S", "4c", 0.0108, 0.25, 0.3903], ["S", "4c", 0.1456, 0.25, 0.7802], ["S", "4c", 0.3714, 0.25, 0.5672]], "relaxed_in": "MS2", "starting_structure": "a measured one from the Crystallography Open Database", "before_relaxation": {"space_group": "Pnma", "cell": {"a": 7.66, "b": 4.22, "c": 15.95}, "sites": [["La", "4c", 0.146, 0.25, 0.204], ["La", "4c", 0.265, 0.25, 0.955], ["S", "4c", 0.009, 0.25, 0.391], ["S", "4c", 0.144, 0.25, 0.779], ["S", "4c", 0.371, 0.25, 0.566]]}}, "measured": ["Measured at an unlisted temperature: a = 7.660 Å, b = 4.220 Å and c = 15.950 Å (Materials Research Bulletin 4, 227, 1969; COD 1527122). The relaxed volume is 3.6% smaller. In the measured cell, the relaxed fractional coordinates put every atom within 0.03 Å of its measured place."], "notes_on_the_results": {"notes": ["Relaxed La₂S₃: space group Pnma, 20 atoms in the primitive cell, 24.86 Å³ per atom, 5.00 g/cm³", "Neighbours: La1 has 8 S at 2.87 to 3.15 Å. La2 has 7 S at 2.88 to 3.07 Å. S1 has 5 La at 2.88 to 3.15 Å. S2 has 5 La (2 at 2.87, 1 at 2.92 and 2 at 3.04 Å). S3 has 5 La (2 at 2.91, 1 at 3.00 and 2 at 3.01 Å).", "Formation energy: −2.365 eV per atom, from double hcp La (space group P6_3/mmc) and orthorhombic S₈ (space group Fddd).", "Magnetism: no moments survive from a start with parallel spins.", "Band gap (MS2): 1.25 eV, direct, at Γ."]}, "run_times": {"this_calculation": ["VASP, MS2 single point (20 atoms, 12 k-points, spin-polarised, light settings): 12 min on 4 vCPUs (AMD EPYC).", "VASP, MS2 single point (20 atoms, 40 k-points): 9.0 min on 16 vCPUs (AMD EPYC).", "The learned potential PET-OMat, finite-difference Hessian to precondition DFT's relaxation (20 atoms): 9 s on 4 vCPUs (AMD EPYC).", "VASP, MS2 relaxation (20 atoms, 12 k-points, 3 steps): 8.0 min on 16 vCPUs (AMD EPYC).", "VASP, MS2 single point with band energies (20 atoms, 24 k-points, bands at 48 k-points): 12 min on 16 vCPUs (AMD EPYC).", "Together these used 8.5 vCPU-hours."]}}